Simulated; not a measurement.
{"material": "amorphous Cu₄₃Al₂₈Ta₂₀Zr₉", "family": "amorphous metals", "design": {"base": "Cu", "second": "Zr", "second_percent": 9, "third": "Al", "third_percent": 28, "fourth": "Ta", "fourth_percent": 20}, "nominal_atomic_percent": {"Al": 28.0, "Cu": 43.0, "Ta": 20.0, "Zr": 9.0}, "method": "One cell of this glass, which learned potentials quenched from the melt and DFT then relaxed. One cell's values scatter about the glass's. So fast a quench leaves more disorder than a real glass has, and the composition may really crystallise or unmix. VASP then calculated the cells in r²SCAN at one k-point, without spin. A cell counts as relaxed if no force is over 0.15 eV/Å. A learned potential proposes how the ions follow a strain, and directions in which it slides are pinned. That can leave one cell's modulus a fifth too high. The moduli are Voigt's averages, an upper bound. Neighbours are counted within the mean of their solid-angle shells, and their means are over the atoms. The mean bond length averages each kind of bond's median. The formation energy is from the elements' crystals and molecules, whose runs had their own cutoff and k-meshes, with no correction.", "check_against_measurements": {"summary": "Against measurements on amorphous metals, this method's mean error, and its root-mean-square error in a change, were: density 3% high and 9% (31 cases); Young's modulus 9% low and 17% (58 cases, and 2 with no value). Over amorphous materials of all sorts, they were 1% high and 2% for 50 bond lengths, and 1% high and 13% for 53 coordination numbers. No formation energy or thermal conductivity was compared. Magnetisations were compared almost only for alloys rich in Fe, Co and Ni. The spins start parallel, so a dilute alloy can keep a moment here and really be no ferromagnet, as Co₄₅Y₅₅ did, with 0.12 T.", "properties": {"density": {"bar": "missed, with an error in a change of 9%, against a bar of 5.5% and 80% for predicting no change", "least_change_taken_as_resolved": "10%"}, "Young's modulus": {"bar": "missed, with an error in a change of 17% (20% among films), against a bar of 11% and 81% for predicting no change", "least_change_taken_as_resolved": "22%"}}}, "caution": "Some of these results are doubtful; see the notes after them.", "atoms_in_the_cell": {"Al": 28, "Cu": 44, "Ta": 20, "Zr": 9}, "density_g_per_cm3": 8.729, "mean_coordination": 12.04, "mean_bond_length_angstrom": 2.762, "formation_energy_ev_per_atom": -0.096, "failures": ["It gave no elastic constants. They came out unstable, which this method's noise can cause."], "structure_from_the_learned_potential": {"cubic_cell_side_angstrom": 11.497, "positions_angstrom": {"Al": [[3.957, 4.05, 2.478], [2.949, 3.997, 9.592], [3.631, 0.061, 7.084], [4.846, 1.069, 1.903], [0.633, 1.245, 2.13], [8.37, 1.833, 10.802], [6.182, 5.092, 4.001], [7.264, 9.818, 4.296], [4.772, 7.667, 4.253], [5.681, 4.539, 9.38], [8.014, 11.189, 2.114], [11.149, 1.299, 4.844], [4.999, 9.122, 0.522], [4.374, 6.471, 1.086], [9.35, 4.216, 9.811], [9.374, 8.468, 10.958], [8.89, 0.327, 8.466], [11.259, 4.633, 2.06], [11.359, 9.395, 4.855], [2.871, 3.355, 6.844], [6.881, 9.262, 9.762], [0.725, 8.36, 7.543], [9.938, 4.613, 7.35], [1.486, 11.18, 10.694], [8.706, 6.134, 0.37], [11.314, 10.088, 0.868], [7.136, 8.774, 6.817], [9.24, 10.512, 6.009]], "Cu": [[4.096, 6.27, 10.156], [9.434, 1.644, 6.49], [6.438, 7.613, 2.389], [5.767, 2.145, 10.945], [8.544, 10.792, 10.895], [6.555, 5.36, 1.5], [3.14, 9.517, 4.166], [3.874, 5.472, 7.857], [4.651, 4.2, 0.107], [1.399, 11.193, 3.936], [9.955, 2.564, 3.002], [0.334, 2.85, 6.775], [2.373, 9.879, 8.732], [7.373, 9.168, 0.806], [5.936, 6.68, 6.227], [10.458, 2.211, 8.685], [3.583, 8.372, 2.254], [10.535, 11.027, 3.058], [6.373, 11.435, 0.372], [10.955, 5.092, 11.202], [4.003, 0.172, 4.476], [5.391, 10.17, 8.046], [6.338, 0.688, 3.799], [1.924, 6.818, 9.178], [5.158, 9.848, 5.585], [8.094, 5.377, 5.915], [2.805, 1.701, 3.055], [2.041, 1.284, 5.685], [8.716, 0.64, 4.251], [7.273, 4.157, 11.05], [10.67, 0.05, 10.155], [7.722, 7.374, 4.555], [1.751, 3.42, 1.644], [4.456, 8.552, 9.68], [9.303, 3.635, 0.867], [10.304, 4.135, 5.029], [6.713, 0.44, 9.381], [9.873, 0.872, 1.043], [0.157, 9.094, 9.987], [1.055, 8.886, 2.691], [5.316, 10.1, 2.795], [6.371, 7.03, 11.087], [1.988, 10.07, 6.142], [0.496, 4.255, 9.037]], "Ta": [[8.786, 5.275, 3.103], [1.925, 5.456, 0.094], [11.096, 6.588, 3.983], [1.981, 1.616, 8.885], [1.074, 5.667, 6.86], [9.444, 9.115, 8.342], [7.747, 2.98, 4.977], [11.361, 7.253, 0.96], [2.301, 8.446, 11.432], [2.984, 1.91, 0.031], [2.064, 6.288, 2.634], [7.639, 2.894, 8.162], [3.639, 5.343, 5.162], [9.884, 7.384, 6.321], [1.858, 7.481, 5.063], [4.716, 2.656, 4.719], [2.801, 10.802, 1.606], [5.79, 4.102, 6.681], [4.74, 2.127, 8.455], [10.724, 6.692, 9.186]], "Zr": [[0.139, 11.3, 7.583], [3.739, 8.025, 7.158], [4.215, 11.213, 10.224], [6.632, 0.566, 6.512], [7.754, 6.457, 8.603], [0.07, 2.48, 11.089], [7.067, 2.782, 2.122], [9.338, 8.55, 2.647], [1.43, 3.778, 4.358]]}}, "structure_relaxed_by_dft": {"cubic_cell_side_angstrom": 11.499, "positions_angstrom": {"Al": [[3.949, 4.045, 2.459], [2.985, 4.039, 9.511], [3.623, 0.117, 7.136], [4.86, 0.99, 1.825], [0.625, 1.206, 2.171], [8.382, 1.835, 10.799], [6.154, 5.026, 3.983], [7.312, 9.778, 4.319], [4.882, 7.701, 4.288], [5.66, 4.654, 9.359], [8.014, 11.072, 2.163], [11.132, 1.295, 4.866], [5.032, 9.125, 0.55], [4.379, 6.452, 1.053], [9.345, 4.235, 9.815], [9.411, 8.409, 10.915], [8.907, 0.375, 8.466], [11.21, 4.706, 2.041], [11.329, 9.385, 4.939], [2.898, 3.359, 6.82], [6.896, 9.339, 9.761], [0.712, 8.398, 7.504], [9.919, 4.53, 7.35], [1.509, 11.188, 10.677], [8.678, 6.187, 0.506], [11.264, 10.108, 0.811], [7.133, 8.811, 6.843], [9.242, 10.609, 6.033]], "Cu": [[4.037, 6.315, 10.121], [9.44, 1.731, 6.507], [6.425, 7.544, 2.32], [5.784, 2.146, 11.004], [8.633, 10.756, 10.853], [6.53, 5.246, 1.505], [3.195, 9.538, 4.158], [3.873, 5.506, 7.793], [4.617, 4.205, 0.054], [1.398, 11.175, 3.972], [9.997, 2.566, 2.959], [0.367, 2.865, 6.798], [2.412, 9.9, 8.717], [7.445, 9.069, 0.747], [5.906, 6.656, 6.304], [10.481, 2.232, 8.71], [3.6, 8.312, 2.296], [10.54, 10.942, 3.072], [6.516, 11.423, 0.359], [10.922, 5.161, 11.161], [3.985, 0.201, 4.487], [5.371, 10.186, 8.058], [6.311, 0.627, 3.834], [1.89, 6.891, 9.189], [5.176, 9.914, 5.589], [8.077, 5.322, 5.926], [2.835, 1.661, 2.98], [2.058, 1.305, 5.676], [8.724, 0.657, 4.234], [7.254, 4.182, 10.999], [10.707, 0.068, 10.122], [7.576, 7.322, 4.56], [1.684, 3.421, 1.707], [4.482, 8.585, 9.707], [9.256, 3.724, 0.871], [10.292, 4.025, 5.056], [6.72, 0.463, 9.38], [9.807, 0.835, 1.081], [0.191, 9.093, 9.956], [1.007, 8.917, 2.714], [5.342, 10.086, 2.807], [6.368, 6.987, 11.062], [2.028, 10.079, 6.142], [0.493, 4.216, 9.067]], "Ta": [[8.802, 5.282, 3.211], [1.929, 5.385, 0.067], [11.17, 6.513, 4.091], [1.935, 1.668, 8.894], [1.039, 5.661, 6.84], [9.477, 9.179, 8.335], [7.682, 2.929, 4.957], [11.459, 7.3, 0.87], [2.348, 8.467, 11.424], [2.911, 1.955, 0.022], [2.022, 6.267, 2.572], [7.622, 2.896, 8.24], [3.608, 5.373, 5.079], [9.803, 7.358, 6.331], [1.874, 7.542, 5.04], [4.692, 2.678, 4.72], [2.762, 10.743, 1.601], [5.803, 4.085, 6.682], [4.781, 2.173, 8.471], [10.722, 6.689, 9.052]], "Zr": [[0.181, 11.343, 7.572], [3.757, 8.052, 7.171], [4.241, 11.285, 10.296], [6.596, 0.614, 6.557], [7.762, 6.546, 8.616], [11.475, 2.483, 11.209], [7.138, 2.657, 2.114], [9.363, 8.452, 2.678], [1.434, 3.741, 4.341]]}}, "notes_on_the_results": {"known_limit": "This method's moduli of metallic glasses are probably too high for r²SCAN, because DFT's stresses are taken along the ions' moves that a learned potential proposes. "}, "run_times": ["melt and quench on the learned potential PET-MAD-S 1.6 (with VASP's single points, to correct its pressure), 6 runs (99 to 101 atoms): 9,783 to 10,115 s each on 4 vCPUs (AMD EPYC).", "r²SCAN relaxation in VASP, 6 runs (99 to 101 atoms): 782 to 3,774 s each on 16 vCPUs (AMD EPYC, Intel Xeon).", "r²SCAN elastic constants in VASP, 5 runs (99 to 101 atoms): 1,416 to 2,359 s each on 16 vCPUs (AMD EPYC, Intel Xeon).", "r²SCAN elastic constants in VASP, with no result: 4,852 s on 16 vCPUs (AMD EPYC)."]}